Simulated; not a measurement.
{"formula": "Ni2HfSe3", "space_group": "P2_1/m", "property": "magnetic ground state among collinear orders", "method": {"name": "r²SCAN+rVV10", "program": "dft", "known_error": "On metals of V to Ni other than oxides and halides in our tests, it told rightly whether a magnet has a net moment or is an antiferromagnet in 82 of 96, made strong magnets' net moments 14% too large on average, and gave moments to 13 of 22 that have no magnetic order. Its competing phases and elements may have used any of our builds. Put on one zero, their energies agreed within 0.13 meV per atom in nine of ten, but about one magnetic run in fifty ended in another state."}, "notes": ["The moments are spins alone, and a site's is that within a sphere whose radius is about 0.4 of its atom's shortest bond.", "A label such as Ni1 counts that element's sites, in the structure's order.", "The values with spin–orbit coupling rest on a further run, with no atom moved and the spins started along c. All the others leave it out.", "Plain r²SCAN's moments in the antiferromagnetic metals that we tested were about right where the measured ones are large, but 1 to 2 μB too high where those are about 2 μB or less. Plain r²SCAN also gives moments, small or large, to many metals that have no magnetic order.", "Without a U, r²SCAN+rVV10 can turn an insulating sulfide or selenide with moments into a metal, as r²SCAN did GaV₄S₈ in our tests, though most such metals had no gap in HSE06 either."], "caution": "Some of these results are doubtful; see the notes after them.", "values": {"magnetic_order": "antiferromagnetic", "kind_of_order_is_decided_in_this_method": false, "net_moment_μB_per_formula_unit": 0.0, "site_moments_μB": {"Ni1": [0.43, -0.43], "Ni2": [0.82, -0.82], "Se1": [0.08, -0.08], "Se2": [0.06, -0.06], "Se3": [0.04, -0.04]}, "with_spin_orbit": {"sizes_of_spin_moments_μB": {"Ni": {"from": 0.45, "to": 0.86}}}, "without_it_on_the_same_k_points": {"sizes_of_spin_moments_μB": {"Ni": {"from": 0.46, "to": 0.87}}}, "list_of_orders": [{"order": "the ground state's order (spins opposed in none of the Ni1–Ni1 pairs at 2.51 Å, none of the Ni1–Ni2 pairs at 4.19 Å, all at 5.48 Å and all of the Ni2–Ni2 pairs at 6.64 Å)", "energy_meV_per_magnetic_atom": -1.9}, {"order": "parallel spins", "energy_meV_per_magnetic_atom": 0}, {"order": "spins opposed in none of the Ni1–Ni1 pairs at 2.51 Å, all of the Ni1–Ni2 pairs at 4.19 Å, none at 5.48 Å and all of the Ni2–Ni2 pairs at 6.64 Å", "energy_meV_per_magnetic_atom": 6.4}]}, "structure": {"cell": {"a": 6.876, "b": 3.691, "c": 9.844, "beta": 102.59}, "sites": [["Ni", "2e", 0.0553, 0.25, 0.4313], ["Ni", "2e", 0.5797, 0.25, 0.0818], ["Hf", "2e", 0.2259, 0.25, 0.7004], ["Se", "2e", 0.588, 0.25, 0.8389], ["Se", "2e", 0.7294, 0.25, 0.5024], ["Se", "2e", 0.9411, 0.25, 0.1748]], "relaxed_in": "r²SCAN+rVV10", "starting_structure": "a calculated one from the Alexandria database"}, "ground_state": {"method": "r²SCAN+rVV10", "program": "dft", "energy_above_hull_meV_per_atom": 112}, "notes_on_the_results": {"notes": ["By their coarse meshes of k-points, the list's energies can be several meV off.", "The magnetic order is undecided, since the lowest states are too close to rank with confidence. One of them has a net moment of 1.5 μB per formula unit, and the values are for another. Spins are parallel out to 5.24 Å, and opposed in all of the Ni1–Ni2 pairs at 5.50 Å and in none at 5.59 Å.", "This is the lowest state found from 27 collinear starts. The list's distances and energies, per Ni, are from rougher runs with fewer k-points, on the structure relaxed from parallel spins. With the two compared states relaxed and with the full k-points, this state lies 2.9 meV per Ni below parallel spins. The list leaves out further states, from +9.1 up."]}}